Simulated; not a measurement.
{"formula": "V5Co8", "space_group": "R-3m", "property": "plasma frequency and Fermi velocity", "method": {"name": "r²SCAN", "program": "The DFT code and BoltzTraP2 26.3.1", "known_error": "In our tests on 28 metals, its plasma frequencies missed the measured ones by 13% in the median and were mostly too high, most of all in the magnets Fe and FeSn, at 1.7 and 2.6 times the measured."}, "notes": ["BoltzTraP2 interpolated the bands from 396 irreducible k-points. The sums over the Fermi surface are at 300 K, without spin–orbit coupling. The plasma frequency is Drude's, unscreened. All electrons are taken to have one mean free path λ, which isn't calculated. Correlations that make electrons heavier are left out.", "These are the figures of the magnetic order that is given, and can change much with that order.", "The remaining notes are on the crystal's structure and ground state.", "r²SCAN puts the magnetic metals Cr, Fe and Co too low in energy beside many of their compounds, so one that has been made can seem unstable, most of all where that element is among its competing phases.", "r²SCAN can give a metal moments that are too large, or that the real one lacks, and can choose the wrong order."], "values": {"plasma_frequency_eV": 1.83, "rms_fermi_velocity_1e5_m_per_s": 1.48, "resistivity_times_mean_free_path_1e-16_ohm_m2": 24.6, "lowest_plasma_frequency_eV": 1.42, "highest_plasma_frequency_eV": 2.01, "resistivity_times_mean_free_path_along_best_axis_1e-16_ohm_m2": 20.3, "resistivity_times_mean_free_path_along_worst_axis_1e-16_ohm_m2": 43.1, "spin_polarisation_of_current_percent": 31}, "structure": {"cell": {"a": 4.625, "c": 25.057}, "sites": [["V", "3a", 0, 0, 0], ["V", "6c", 0, 0, 0.163], ["V", "6c", 0, 0, 0.4506], ["Co", "6c", 0, 0, 0.3481], ["Co", "18h", 0.1627, 0.8373, 0.743]], "relaxed_in": "r²SCAN", "starting_structure": "a calculated one from the Open Quantum Materials Database"}, "ground_state": {"method": "r²SCAN", "program": "dft", "energy_above_hull_meV_per_atom": 120, "magnetic_order": "ferrimagnetic"}, "notes_on_the_results": {"notes": ["The plasma frequency is 2.01 eV in the ab plane and 1.42 along c, with a root mean square of 1.83.", "The resistivity times λ is 20.3 × 10⁻¹⁶ Ω m² in the ab plane and 43.1 along c, with a harmonic mean of 24.6.", "The mean plasma frequency is 1.48 eV for the majority spin and 1.08 eV for the minority spin, which add in squares. In these sums the two spins have 0.32 and 0.38 states per eV and atom, with root-mean-square velocities of 1.78 and 1.18 × 10⁵ m/s. With one relaxation time, the current's spin polarisation is 31%, in favour of the majority spin."]}, "run_times": {"this_property": ["r²SCAN single point with band energies, 6 runs (13 atoms, 578 k-points, spin-polarised): from 21 s (bands at 198 k-points) to 71 s (bands at 320 k-points) on 16 vCPUs, summing to 4.1 min.", "BoltzTraP2, band interpolation and Boltzmann transport, 3 runs (13 atoms): from 5 s (17 bands, 58 irreducible k-points) to 7 s (19 bands, 396 irreducible k-points) on 4 vCPUs (AMD EPYC), summing to 18 s.", "Together these used 66 vCPU-minutes."]}}